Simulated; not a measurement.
{"formula": "ZrFe4Ir", "space_group": "F-43m", "property": "Mössbauer parameters", "of": {"nucleus": "193Ir"}, "method": {"name": "r²SCAN", "program": "dft", "known_error": "In our tests its isomer shifts missed 7 measured ones by 0.12 mm/s on average, of a range of 2.5, but none was in an alloy."}, "notes": ["The parameters are for atoms at rest. They are calculated with harder PAW data than usual. Velocities are for the γ ray of 73 keV.", "The hyperfine field rests on the calculated magnetic order, leaves out its orbital and dipolar parts, which can be as large, and isn't given as a value. It has hardly been tested at this nucleus, and may be several times off.", "The isomer shift is against Ir metal, from the density at the nucleus by a straight line that is fitted to the measured shifts of 7 sites. So few sites make the known error itself unsure, and five of them are complex ions, which we calculated in salts of our own choice.", "The line was fitted to shifts from −2.26 to +0.26 mm/s, so one outside that range may be further off.", "The values leave out spin–orbit coupling.", "The remaining notes are on the crystal's structure and ground state.", "r²SCAN puts the magnetic metals Cr, Fe and Co too low in energy beside many of their compounds, so one that has been made can seem unstable, most of all where that element is among its competing phases.", "The magnetic orders were compared without spin–orbit coupling, which is strong on Ir, and can change which is lowest.", "r²SCAN can give a metal moments that are too large, or that the real one lacks, and can choose the wrong order."], "structure": {"cell": {"a": 6.899}, "sites": [["Zr", "4a", 0, 0, 0], ["Fe", "16e", 0.6245, 0.6245, 0.6245], ["Ir", "4c", 0.25, 0.25, 0.25]], "relaxed_in": "r²SCAN", "starting_structure": "a calculated one from the Alexandria database"}, "values": {"sites": {"Ir": {"isomer_shift_mm_per_s": 0.36, "quadrupole_splitting_mm_per_s": 0, "contact_hyperfine_field_T": null}}}, "ground_state": {"method": "r²SCAN", "program": "dft", "energy_above_hull_meV_per_atom": 93, "magnetic_order": "ferromagnetic"}, "notes_on_the_results": {"notes": ["At Ir the calculation gives a contact hyperfine field of −2.2 T, counted as positive along the crystal's net spin moment.", "By Löwdin's projections, Ir's d orbitals hold 8.04 electrons. These counts move charge from anions to cations, so they compare only between sites with like neighbours, and to about 0.03 electron."]}, "run_times": {"this_property": ["r²SCAN single point with electric field gradients (6 atoms, 17×17×17 k-mesh, spin-polarised, 800 eV cutoff): 54 s on 16 vCPUs (AMD EPYC).", "r²SCAN single point with electric field gradients (6 atoms, 13×13×13 k-mesh, spin-polarised, 800 eV cutoff): 1.8 min on 4 vCPUs (AMD EPYC).", "r²SCAN single point (6 atoms, 10×10×10 k-mesh, spin-polarised): 37 s on 4 vCPUs (AMD EPYC).", "Together these used 24 vCPU-minutes."]}}